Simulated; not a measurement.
{"defect": "Sn in place of Si", "place": "2.1 Å into the Si₀.₇₅Ge₀.₂₅ from interface 1, the (001) interface of Si₀.₇₅Ge₀.₂₅ under Si", "stack": "Si₀.₇₅Ge₀.₂₅ on Si(001)", "series": ["an impurity on one Si site of Si₀.₇₅Ge₀.₂₅ (at atom Si102) in a stack of Si₀.₇₅Ge₀.₂₅ on Si(001), by its element"], "model": "The clean cell has 240 atoms and is 12.2 × 12.2 Å in the plane. It repeats 17 Å of Si₀.₇₅Ge₀.₂₅ and 16 Å of Si, with no vacuum. The cell is a coherent (001) superlattice of 17 Å of Si₀.₇₅Ge₀.₂₅ and 16 Å of Si, with Si's r²SCAN lattice constant in the plane (a = 5.444 Å). The Si₀.₇₅Ge₀.₂₅ is compressed by 0.9%. The alloy is quasi-random, with nearly its mean composition in each plane, and its band edges are those of a small cell that was chosen to match larger random ones'. It was built from the ideal lattices, and r²SCAN relaxed its atoms and, with the alloy ordered, its period.", "method": "Plane-wave PAW DFT in our DFT code, with waves that fade out about a cutoff of 510 eV and end at 561, the one k-point (¼, ¼, ¼) and 0.01 eV of Gaussian smearing. The meta-GGA r²SCAN and the screened hybrid HSE06 each relaxed all the atoms, at a fixed lattice. The learned potential PET-MAD, which knows no charge, relaxed 46 starts near this site and proposed 6 forms. Rough neutral single points, and then the relaxed states' orbitals, suggested which charges could be stable with the Fermi level between about -0.2 and 1.1 eV on HSE06's scale below. No charge past ±4 was tried, nor past ±2 in a cell that differs from the clean one only by an O atom or an added H. r²SCAN relaxed the likeliest forms, and some that were built by rule, with the charge +2, +1 or 0. In each charge that it held, it also relaxed any new form among the lowest two that another learned potential found from those forms and 32 or more distortions. That search had two rounds, whose starts and forms are counted together, repeats included. The second had more and other distortions, and handed up to twice as many forms to r²SCAN. HSE06 relaxed the lowest of them and further starts, with the charge 0. Each charge's lowest state was then solved again, in every functional, with a free spin and a search for lower electronic states. A charge counts only if it stays at the defect. Its periodic images are removed by this study's own solution of Komsa and Pasquarello's model, with a Gaussian charge and a fitted dipole between layers of calculated permittivity, lined up at the far atoms. As a check, HSE06 relaxed each state again in a cell of twice the area, without that search. A layer's band edges are calculated apart, in the same functional on a k-mesh, and lined up by the potential at its inner atoms. They are the bulk material's, and lack a thin layer's confinement, though a monolayer's are those of the lone sheet. A crystal's have r²SCAN's shift from spin–orbit coupling, which nothing else has, and a glass's lie in the tails of its bands. No energy has vibrations or temperature.", "known_errors": "Against 10 measured levels of dangling bonds at Si and SiC under SiO₂, HSE06 was 0.58 eV off on average (28% of the gap). That failed our check, as it did no better between like cases than predicting no change. On Si its +1/0 levels were on average 0.31 eV too low (28%), and its 0/−1 levels 0.13 eV too high (12%). On SiC those of a C adatom over a second-layer C, which may not be the measured centre, were 2.01 eV too high (62%). Against 46 measured levels of main-group defects in bulk crystals, placed in the middle of such stacks' channels, HSE06 gave a value for 43, and was 0.13 eV off on average (7% of the gap). That missed our marks, but beat predicting no change between like cases. Against 24 measured levels of transition metals placed likewise, HSE06 was 0.18 eV off on average (13% of the gap). That passed our check. Against 7 measured valence offsets of heterojunctions, HSE06 was 0.12 eV off on average (23% of their size). That missed our marks, but beat predicting no change between like cases. HSE06's isotropic hyperfine couplings were a median of 22% from 9 measured ones. That missed our marks, but beat predicting no change between like cases. This stack's HSE06 barrier for holes from Si₀.₇₅Ge₀.₂₅ into Si, as a mean over its interfaces, is 0.04 eV (21%) over the median of 4 laboratories' measurements. A 4×4 k-mesh moved r²SCAN's formation energies of seven defects by up to 0.03 eV (about 1%) in a stack on Si that is 12 Å wide, and a Si vacancy's by 0.18 eV (about 5%) in one of 11 Å. The search for forms had one round unless the method says two, and it can miss a lower one, above all in a glass. After one round, a harder search put some charge over 0.1 eV lower in r²SCAN in 18 of 70 random defects, by 0.55 eV on average (19% of those formation energies) and up to 1.3. After two, a third round did so in 8 of 50 others, by 0.47 eV on average (23% of those formation energies) and up to 1.0. A state with fewer than two unpaired electrons had our DFT code's light search for lower electronic states, and its standard one lowered none of 180 such states. In 139 defects, VASP's r²SCAN levels on the same structures differed by 0.02 eV on average (0.8% of the first layer's HSE06 gap).", "notes": ["Other charges were tried only in r²SCAN, which gave none that HSE06 took up. This cell can't show a shallow level."], "conventions": "Edges, levels and orbitals count from each functional's own valence edge of Si₀.₇₅Ge₀.₂₅, where that layer comes nearest to the defect. A formation energy has the Fermi level there, and exchanges atoms with grey Sn and Si. A solid element has its r²SCAN structure, a dense k-mesh, and no spin unless it's Cr, Mn, Fe, Co or Ni. A hybrid's energy for a metal is a doubtful zero, as the program often warned there of an unstable state, and its search lowered Co and Ni by 0.1 to 0.3 eV an atom. Atoms keep their numbers in the clean stack. The near atoms' places count from the defect's centre, with z across the layers. Each is at its periodic image nearest that, so a bond may cross the cell's edge. An IAO charge is an atom's charge in our DFT code's intrinsic atomic orbitals.", "the_site_in_the_clean_stack_in_HSE06": {"atoms": [{"atom": "Si102", "bonds_angstrom": ["Si 2.354", "Si 2.360", "Si 2.360", "Si 2.360"], "bond_angles_degrees": [107.9, 108.9, 109.3, 110.1, 110.3, 110.4], "iao_charge": 0.0}]}, "band_edges_eV": {"HSE06": {"Si₀.₇₅Ge₀.₂₅": {"valence": 0.0, "conduction": 0.91}, "Si": {"valence": -0.26, "conduction": 0.86}}, "HISS": {"Si₀.₇₅Ge₀.₂₅": {"valence": 0.0, "conduction": 1.17}, "Si": {"valence": -0.28, "conduction": 1.12}}, "TASK": {"Si₀.₇₅Ge₀.₂₅": {"valence": 0.0, "conduction": 0.83}, "Si": {"valence": -0.25, "conduction": 0.76}}, "r²SCAN": {"Si₀.₇₅Ge₀.₂₅": {"valence": 0.0, "conduction": 0.57}, "Si": {"valence": -0.24, "conduction": 0.52}}, "G₀W₀ from HSE06, in the bulk crystal, on HSE06's scale, with no like correction to the defect's levels": {"known_error": "G₀W₀'s edges aren't shown to be better than the hybrids'. It has no vertex terms or vibrations, its gap of Si is 1.41 eV, or 26% over the 1.12 measured at room temperature, and a start from r²SCAN made seven crystals' gaps 6 to 15% narrower.", "Si₀.₇₅Ge₀.₂₅": {"valence": -0.55, "conduction": 0.62}, "Si": {"valence": -0.81, "conduction": 0.6}}}, "lowest held charges as the Fermi level rises through the gap of Si₀.₇₅Ge₀.₂₅": {"HSE06": ["0"], "HISS": ["0"], "TASK": ["0"], "r²SCAN": ["0"]}, "charge_states": [{"charge": "0", "formation_energy_eV": {"HSE06": 0.59, "HISS": 0.53, "r²SCAN": 0.61}, "in_HSE06": {"net_spin_moment_mu_B": 0, "atoms": [{"atom": "Sn241", "bonds_angstrom": {"Si117": 2.53, "Si112": 2.534, "Si92": 2.534, "Si97": 2.535}, "bond_angles_degrees": [107.7, 108.8, 109.2, 110.3, 110.3, 110.4], "iao_charge": 0.14}], "new_bonds_angstrom": {"Si92–Sn241": 2.53, "Si97–Sn241": 2.54, "Si112–Sn241": 2.53, "Si117–Sn241": 2.53}, "largest_move_of_a_host_atom_angstrom": {"within 5 Å": 0.18, "beyond": 0.04}, "included_correction_for_periodic_images_eV": 0.0, "near_atoms_angstrom": {"Sn241": [0.0, 0.0, 0.0], "Si117": [0.66, -1.93, 1.5], "Si112": [-0.65, 1.95, 1.49], "Si92": [-1.95, -0.66, -1.48], "Si97": [1.97, 0.62, -1.47], "Si109": [-3.66, -1.23, -0.01], "Si110": [-1.25, 3.67, 0.03], "Si82": [1.26, 2.42, -2.77], "Si107": [3.69, 1.23, 0.0], "Ge106": [1.22, -3.7, 0.0], "Si90": [-2.48, 1.21, -2.77], "Si122": [1.24, 2.47, 2.78], "Si127": [2.46, -1.22, 2.79], "Si121": [-1.2, -2.45, 2.82], "Si130": [-2.42, 1.24, 2.82], "Si81": [-1.23, -2.45, -2.81], "Si87": [2.45, -1.24, -2.81]}}, "change of HSE06's formation energy in a cell of twice the area, eV": 0.0}], "charges_tried_and_not_held": {"r²SCAN": {"+2": "a hole lay in the stack's own filled states, wholly or in part", "+1": "a hole lay in the stack's own filled states, wholly or in part"}}, "agreement_of_the_functionals": {"formation_energies_of_one_sign": "1 of 1"}, "run_times": ["r²SCAN relaxation in our DFT code (240 atoms): 38 s on 16 vCPUs (AMD EPYC).", "search of the defect's forms with the learned potential PET-MAD, 2 runs (240 atoms): 165 to 210 s each on 16 vCPUs (AMD EPYC).", "r²SCAN single point with a search for lower states in our DFT code (240 atoms): 121 s on 16 vCPUs (AMD EPYC).", "r²SCAN rough single points on the proposed forms in our DFT code (240 atoms): 98 s on 16 vCPUs (Intel Xeon 6975P-C).", "r²SCAN relaxation in our DFT code, 7 runs (240 atoms): 9 to 14 s each on one H100.", "relaxations with a learned potential, and not DFT, 2 runs (240 atoms): 5 to 7 s each on one shared H100.", "r²SCAN single point with a search for lower states in our DFT code (240 atoms): 12 s on one H100.", "HSE06 relaxation in our DFT code, 2 runs (240 to 480 atoms): 15 to 34 s each on one H200.", "HSE06 single point with a search for lower states in our DFT code (240 atoms): 36 s on one H200.", "HSE06 relaxation in our DFT code, 2 runs (240 to 480 atoms): 17 to 31 s each on one H100.", "HSE06 single point with a search for lower states in our DFT code (240 atoms): 36 s on one H100.", "HISS single point with a search for lower states in our DFT code (240 atoms): 60 s on one H100.", "HISS single point with a search for lower states in our DFT code (240 atoms): 59 s on one H200.", "TASK single point with a search for lower states in our DFT code (240 atoms): 15 s on one H100.", "TASK single point with a search for lower states in our DFT code (240 atoms): 140 s on 16 vCPUs (AMD EPYC)."]}